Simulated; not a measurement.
{"series": "the step X–H → bare X + H on a nearby anion (X is the site's own atom), at the dangling bonds in a stack of SiO₂ on the polar faces of Al₀.₂₅Ga₀.₇₅N", "what_changes": "the site", "about": "These values are gathered from the members' own records, and the series may have further members that aren't given here. A pair of members is compared in the methods that have both. The methods disagree on it if two put it in opposite orders, each by more than any stated margin, and it's otherwise too close to tell if one is within that margin. Signs are counted likewise. A percentage is null where the mean size is within the margin. Agreement between methods doesn't show that they're right.", "quantities": [{"quantity": "the barrier from the start, in eV", "methods_and_checks": ["Plane-wave PAW DFT, with waves that fade out about a cutoff of 510 eV and end at 561, the one k-point (¼, ¼, ¼) and 0.01 eV of Gaussian smearing. A learned potential proposed each route, and r²SCAN and HSE06 each relaxed its ends and its elastic band, unless a member's note says otherwise. The other hybrids are single points on HSE06's path, and the other functionals on r²SCAN's. Each member has its own lowest route, so the partner atoms can differ, as well as what the series changes. A route has a start and an end. Each is this route's own local minimum, with the reactants or the products side by side, and their lowest form can lie well under it. Against 10 measured activation energies of H₂'s reaction with dangling bonds and of the H's loss, with zero-point terms, HSE06 was 0.35 eV off on average (16% of their size). That missed our marks, but beat predicting no change between like cases. The others' mean misses were: HISS 0.36 eV (17%), r²SCAN 0.39 eV (18%). At the Si and Ge of a channel, its barriers counted from H₂ in the gas were on average 0.33 eV too low (21%), and its energies to free an H atom 0.48 eV too high (18%). Some of the measured barriers count from H₂ dissolved in the oxide, which could move that first error by 0.1 eV (6%) either way. Those are all in Si, SiGe, SiC or SiO₂, and no other material's, passivant's or step's energy was checked."], "members": [{"member": "a dangling bond on Ga, backed by three N, at H156, 0.6 Å into the Al₀.₂₅Ga₀.₇₅N from interface 1, the metal face, (0001), of Al₀.₂₅Ga₀.₇₅N under SiO₂", "note": "In r²SCAN the end lies under 0.03 eV below the top, and so is hardly a minimum. In r²SCAN another route's end, with the products placed otherwise, lies 0.17 eV under this one's, so the barrier from there is that much higher.", "HSE06": 1.93, "HISS": 2.07, "r²SCAN": 1.97, "RPBE": 1.9}, {"member": "a dangling bond on N, backed by three Ga, at H173, 0.9 Å into the Al₀.₂₅Ga₀.₇₅N from interface 2, the N face, (000-1), of Al₀.₂₅Ga₀.₇₅N under SiO₂", "note": "The two paths differ in whether Ga169–O171 and Ga169–O251 change, so some of the functionals' spread may come from that.", "HSE06": 1.19, "HISS": 1.31, "r²SCAN": 1.14, "RPBE": 1.02}, {"member": "a dangling bond on N, backed by two Al and one Ga, at H174, 0.8 Å into the Al₀.₂₅Ga₀.₇₅N from interface 2, the N face, (000-1), of Al₀.₂₅Ga₀.₇₅N under SiO₂", "note": "In HSE06 and r²SCAN the end lies under 0.03 eV below the top, and so is hardly a minimum.", "HSE06": 1.12, "HISS": 1.26, "r²SCAN": 1.12, "RPBE": 1.03}, {"member": "a dangling bond on N, backed by two Ga and one Al, at H175, 0.8 Å into the Al₀.₂₅Ga₀.₇₅N from interface 2, the N face, (000-1), of Al₀.₂₅Ga₀.₇₅N under SiO₂", "HSE06": 1.4, "HISS": 1.56, "r²SCAN": 1.37, "RPBE": 1.24}], "agreement": {"margin": 0.05, "all methods": {"on_each_member's_sign": {"agree": 4, "disagree": 0}, "on_each_pair's_order": {"agree": 5, "disagree": 0, "too_close_to_tell": 1}}, "HISS against HSE06": {"on_each_member's_sign": {"agree": 4, "disagree": 0}, "on_each_pair's_order": {"agree": 5, "disagree": 0, "too_close_to_tell": 1}, "mean_difference": 0.14, "mean_absolute_difference_as_percent_of_the_mean_size": 9.9, "mean_absolute_difference_in_changes_between_members_as_percent_of_their_mean_size": 4.5}, "r²SCAN against HSE06": {"on_each_member's_sign": {"agree": 4, "disagree": 0}, "on_each_pair's_order": {"agree": 5, "disagree": 0, "too_close_to_tell": 1}, "mean_difference": -0.01, "mean_absolute_difference_as_percent_of_the_mean_size": 2.1, "mean_absolute_difference_in_changes_between_members_as_percent_of_their_mean_size": 11.4}, "RPBE against HSE06": {"on_each_member's_sign": {"agree": 4, "disagree": 0}, "on_each_pair's_order": {"agree": 5, "disagree": 0, "too_close_to_tell": 1}, "mean_difference": -0.112, "mean_absolute_difference_as_percent_of_the_mean_size": 8.0, "mean_absolute_difference_in_changes_between_members_as_percent_of_their_mean_size": 18.6}}}, {"quantity": "the reverse barrier, in eV", "methods_and_checks": ["Plane-wave PAW DFT, with waves that fade out about a cutoff of 510 eV and end at 561, the one k-point (¼, ¼, ¼) and 0.01 eV of Gaussian smearing. A learned potential proposed each route, and r²SCAN and HSE06 each relaxed its ends and its elastic band, unless a member's note says otherwise. The other hybrids are single points on HSE06's path, and the other functionals on r²SCAN's. Each member has its own lowest route, so the partner atoms can differ, as well as what the series changes. A route has a start and an end. Each is this route's own local minimum, with the reactants or the products side by side, and their lowest form can lie well under it. Against 10 measured activation energies of H₂'s reaction with dangling bonds and of the H's loss, with zero-point terms, HSE06 was 0.35 eV off on average (16% of their size). That missed our marks, but beat predicting no change between like cases. The others' mean misses were: HISS 0.36 eV (17%), r²SCAN 0.39 eV (18%). At the Si and Ge of a channel, its barriers counted from H₂ in the gas were on average 0.33 eV too low (21%), and its energies to free an H atom 0.48 eV too high (18%). Some of the measured barriers count from H₂ dissolved in the oxide, which could move that first error by 0.1 eV (6%) either way. Those are all in Si, SiGe, SiC or SiO₂, and no other material's, passivant's or step's energy was checked."], "members": [{"member": "a dangling bond on Ga, backed by three N, at H156, 0.6 Å into the Al₀.₂₅Ga₀.₇₅N from interface 1, the metal face, (0001), of Al₀.₂₅Ga₀.₇₅N under SiO₂", "note": "In r²SCAN the end lies under 0.03 eV below the top, and so is hardly a minimum. In r²SCAN another route's end, with the products placed otherwise, lies 0.17 eV under this one's, so the barrier from there is that much higher.", "HSE06": 0.06, "HISS": 0.1, "r²SCAN": 0.01, "RPBE": 0.0}, {"member": "a dangling bond on N, backed by three Ga, at H173, 0.9 Å into the Al₀.₂₅Ga₀.₇₅N from interface 2, the N face, (000-1), of Al₀.₂₅Ga₀.₇₅N under SiO₂", "note": "The two paths differ in whether Ga169–O171 and Ga169–O251 change, so some of the functionals' spread may come from that.", "HSE06": 0.41, "HISS": 0.48, "r²SCAN": 0.36, "RPBE": 0.29}, {"member": "a dangling bond on N, backed by two Al and one Ga, at H174, 0.8 Å into the Al₀.₂₅Ga₀.₇₅N from interface 2, the N face, (000-1), of Al₀.₂₅Ga₀.₇₅N under SiO₂", "note": "In HSE06 and r²SCAN the end lies under 0.03 eV below the top, and so is hardly a minimum.", "HSE06": 0.01, "HISS": 0.07, "r²SCAN": 0.01, "RPBE": 0.0}, {"member": "a dangling bond on N, backed by two Ga and one Al, at H175, 0.8 Å into the Al₀.₂₅Ga₀.₇₅N from interface 2, the N face, (000-1), of Al₀.₂₅Ga₀.₇₅N under SiO₂", "HSE06": 0.19, "HISS": 0.27, "r²SCAN": 0.16, "RPBE": 0.18}], "agreement": {"margin": 0.05, "all methods": {"on_each_member's_sign": {"agree": 2, "disagree": 0, "too_close_to_tell": 2}, "on_each_pair's_order": {"agree": 5, "disagree": 0, "too_close_to_tell": 1}}, "HISS against HSE06": {"on_each_member's_sign": {"agree": 3, "disagree": 0, "too_close_to_tell": 1}, "on_each_pair's_order": {"agree": 5, "disagree": 0, "too_close_to_tell": 1}, "mean_difference": 0.0625, "mean_absolute_difference_as_percent_of_the_mean_size": 37.3, "mean_absolute_difference_in_changes_between_members_as_percent_of_their_mean_size": 9.8}, "r²SCAN against HSE06": {"on_each_member's_sign": {"agree": 2, "disagree": 0, "too_close_to_tell": 2}, "on_each_pair's_order": {"agree": 5, "disagree": 0, "too_close_to_tell": 1}, "mean_difference": -0.0325, "mean_absolute_difference_as_percent_of_the_mean_size": 19.4, "mean_absolute_difference_in_changes_between_members_as_percent_of_their_mean_size": 12.8}, "RPBE against HSE06": {"on_each_member's_sign": {"agree": 2, "disagree": 0, "too_close_to_tell": 2}, "on_each_pair's_order": {"agree": 5, "disagree": 0, "too_close_to_tell": 1}, "mean_difference": -0.05, "mean_absolute_difference_as_percent_of_the_mean_size": 29.9, "mean_absolute_difference_in_changes_between_members_as_percent_of_their_mean_size": 28.6}}}, {"quantity": "the reaction energy, in eV", "methods_and_checks": ["Plane-wave PAW DFT, with waves that fade out about a cutoff of 510 eV and end at 561, the one k-point (¼, ¼, ¼) and 0.01 eV of Gaussian smearing. A learned potential proposed each route, and r²SCAN and HSE06 each relaxed its ends and its elastic band, unless a member's note says otherwise. The other hybrids are single points on HSE06's path, and the other functionals on r²SCAN's. Each member has its own lowest route, so the partner atoms can differ, as well as what the series changes. A route has a start and an end. Each is this route's own local minimum, with the reactants or the products side by side, and their lowest form can lie well under it. Against 10 measured activation energies of H₂'s reaction with dangling bonds and of the H's loss, with zero-point terms, HSE06 was 0.35 eV off on average (16% of their size). That missed our marks, but beat predicting no change between like cases. The others' mean misses were: HISS 0.36 eV (17%), r²SCAN 0.39 eV (18%). At the Si and Ge of a channel, its barriers counted from H₂ in the gas were on average 0.33 eV too low (21%), and its energies to free an H atom 0.48 eV too high (18%). Some of the measured barriers count from H₂ dissolved in the oxide, which could move that first error by 0.1 eV (6%) either way. Those are all in Si, SiGe, SiC or SiO₂, and no other material's, passivant's or step's energy was checked."], "members": [{"member": "a dangling bond on Ga, backed by three N, at H156, 0.6 Å into the Al₀.₂₅Ga₀.₇₅N from interface 1, the metal face, (0001), of Al₀.₂₅Ga₀.₇₅N under SiO₂", "note": "In r²SCAN the end lies under 0.03 eV below the top, and so is hardly a minimum. In r²SCAN another route's end, with the products placed otherwise, lies 0.17 eV under this one's, so the barrier from there is that much higher.", "HSE06": 1.87, "HISS": 1.96, "r²SCAN": 1.96, "RPBE": 1.9}, {"member": "a dangling bond on N, backed by three Ga, at H173, 0.9 Å into the Al₀.₂₅Ga₀.₇₅N from interface 2, the N face, (000-1), of Al₀.₂₅Ga₀.₇₅N under SiO₂", "note": "The two paths differ in whether Ga169–O171 and Ga169–O251 change, so some of the functionals' spread may come from that.", "HSE06": 0.78, "HISS": 0.83, "r²SCAN": 0.78, "RPBE": 0.73}, {"member": "a dangling bond on N, backed by two Al and one Ga, at H174, 0.8 Å into the Al₀.₂₅Ga₀.₇₅N from interface 2, the N face, (000-1), of Al₀.₂₅Ga₀.₇₅N under SiO₂", "note": "In HSE06 and r²SCAN the end lies under 0.03 eV below the top, and so is hardly a minimum.", "HSE06": 1.11, "HISS": 1.19, "r²SCAN": 1.1, "RPBE": 1.03}, {"member": "a dangling bond on N, backed by two Ga and one Al, at H175, 0.8 Å into the Al₀.₂₅Ga₀.₇₅N from interface 2, the N face, (000-1), of Al₀.₂₅Ga₀.₇₅N under SiO₂", "HSE06": 1.21, "HISS": 1.29, "r²SCAN": 1.21, "RPBE": 1.07}], "agreement": {"margin": 0.05, "all methods": {"on_each_member's_sign": {"agree": 4, "disagree": 0}, "on_each_pair's_order": {"agree": 5, "disagree": 0, "too_close_to_tell": 1}}, "HISS against HSE06": {"on_each_member's_sign": {"agree": 4, "disagree": 0}, "on_each_pair's_order": {"agree": 6, "disagree": 0}, "mean_difference": 0.075, "mean_absolute_difference_as_percent_of_the_mean_size": 6.0, "mean_absolute_difference_in_changes_between_members_as_percent_of_their_mean_size": 3.6}, "r²SCAN against HSE06": {"on_each_member's_sign": {"agree": 4, "disagree": 0}, "on_each_pair's_order": {"agree": 6, "disagree": 0}, "mean_difference": 0.02, "mean_absolute_difference_as_percent_of_the_mean_size": 2.0, "mean_absolute_difference_in_changes_between_members_as_percent_of_their_mean_size": 8.9}, "RPBE against HSE06": {"on_each_member's_sign": {"agree": 4, "disagree": 0}, "on_each_pair's_order": {"agree": 5, "disagree": 0, "too_close_to_tell": 1}, "mean_difference": -0.06, "mean_absolute_difference_as_percent_of_the_mean_size": 6.0, "mean_absolute_difference_in_changes_between_members_as_percent_of_their_mean_size": 16.0}}}, {"quantity": "the top's height over the separated reactants, with the site neutral, any molecule in the gas and any carrier at the band edge of Al₀.₂₅Ga₀.₇₅N, in eV", "methods_and_checks": ["Plane-wave PAW DFT, with waves that fade out about a cutoff of 510 eV and end at 561, the one k-point (¼, ¼, ¼) and 0.01 eV of Gaussian smearing. A learned potential proposed each route, and r²SCAN and HSE06 each relaxed its ends and its elastic band, unless a member's note says otherwise. The other hybrids are single points on HSE06's path, and the other functionals on r²SCAN's. Each member has its own lowest route, so the partner atoms can differ, as well as what the series changes. A route has a start and an end. Each is this route's own local minimum, with the reactants or the products side by side, and their lowest form can lie well under it. Against 10 measured activation energies of H₂'s reaction with dangling bonds and of the H's loss, with zero-point terms, HSE06 was 0.35 eV off on average (16% of their size). That missed our marks, but beat predicting no change between like cases. The others' mean misses were: HISS 0.36 eV (17%), r²SCAN 0.39 eV (18%). At the Si and Ge of a channel, its barriers counted from H₂ in the gas were on average 0.33 eV too low (21%), and its energies to free an H atom 0.48 eV too high (18%). Some of the measured barriers count from H₂ dissolved in the oxide, which could move that first error by 0.1 eV (6%) either way. Those are all in Si, SiGe, SiC or SiO₂, and no other material's, passivant's or step's energy was checked."], "members": [{"member": "a dangling bond on Ga, backed by three N, at H156, 0.6 Å into the Al₀.₂₅Ga₀.₇₅N from interface 1, the metal face, (0001), of Al₀.₂₅Ga₀.₇₅N under SiO₂", "note": "In r²SCAN the end lies under 0.03 eV below the top, and so is hardly a minimum. In r²SCAN another route's end, with the products placed otherwise, lies 0.17 eV under this one's, so the barrier from there is that much higher.", "HSE06": 1.93, "HISS": 2.07, "r²SCAN": 1.97, "RPBE": 1.9}, {"member": "a dangling bond on N, backed by three Ga, at H173, 0.9 Å into the Al₀.₂₅Ga₀.₇₅N from interface 2, the N face, (000-1), of Al₀.₂₅Ga₀.₇₅N under SiO₂", "note": "The two paths differ in whether Ga169–O171 and Ga169–O251 change, so some of the functionals' spread may come from that.", "HSE06": 1.19, "HISS": 1.31, "r²SCAN": 1.14, "RPBE": 1.01}, {"member": "a dangling bond on N, backed by two Al and one Ga, at H174, 0.8 Å into the Al₀.₂₅Ga₀.₇₅N from interface 2, the N face, (000-1), of Al₀.₂₅Ga₀.₇₅N under SiO₂", "note": "In HSE06 and r²SCAN the end lies under 0.03 eV below the top, and so is hardly a minimum.", "HSE06": 1.12, "HISS": 1.26, "r²SCAN": 1.12, "RPBE": 1.02}, {"member": "a dangling bond on N, backed by two Ga and one Al, at H175, 0.8 Å into the Al₀.₂₅Ga₀.₇₅N from interface 2, the N face, (000-1), of Al₀.₂₅Ga₀.₇₅N under SiO₂", "HSE06": 1.4, "HISS": 1.56, "r²SCAN": 1.37, "RPBE": 1.24}], "agreement": {"margin": 0.05, "all methods": {"on_each_member's_sign": {"agree": 4, "disagree": 0}, "on_each_pair's_order": {"agree": 5, "disagree": 0, "too_close_to_tell": 1}}, "HISS against HSE06": {"on_each_member's_sign": {"agree": 4, "disagree": 0}, "on_each_pair's_order": {"agree": 5, "disagree": 0, "too_close_to_tell": 1}, "mean_difference": 0.14, "mean_absolute_difference_as_percent_of_the_mean_size": 9.9, "mean_absolute_difference_in_changes_between_members_as_percent_of_their_mean_size": 4.5}, "r²SCAN against HSE06": {"on_each_member's_sign": {"agree": 4, "disagree": 0}, "on_each_pair's_order": {"agree": 5, "disagree": 0, "too_close_to_tell": 1}, "mean_difference": -0.01, "mean_absolute_difference_as_percent_of_the_mean_size": 2.1, "mean_absolute_difference_in_changes_between_members_as_percent_of_their_mean_size": 11.4}, "RPBE against HSE06": {"on_each_member's_sign": {"agree": 4, "disagree": 0}, "on_each_pair's_order": {"agree": 5, "disagree": 0, "too_close_to_tell": 1}, "mean_difference": -0.117, "mean_absolute_difference_as_percent_of_the_mean_size": 8.3, "mean_absolute_difference_in_changes_between_members_as_percent_of_their_mean_size": 19.3}}}]}